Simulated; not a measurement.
{"title": "Solution and diffusion of B in amorphous TiN", "host": "amorphous TiN", "guest": "B", "method": "Plane-wave PAW DFT in VASP 6.6.1, as means over periodic cells of 100 to 120 atoms that learned potentials quenched. The learned potential PET-MAD-S 1.6 mapped the guest's sites and hops. r²SCAN chose among them, and relaxed the lowest site and the highest saddle. PBEsol and RPBE are single points on those structures, scaled to their own volumes of the host, and may themselves prefer others. The searches, relaxations and vibrations used 400 eV, the k-point (¼, ¼, ¼), Gaussian smearing of 0.15 eV and, for most elements, cheaper PAW files. The final single points used 500 eV, a shifted 2×2×2 mesh and smearing of 0.1 eV, extrapolated to none, with the files B_GW, N_GW_new, Ti_sv. Atoms were moved without spin. r²SCAN's final run was repeated from starting moments for the glass alone, and for another structure if that or a rough test of its own gained over 0.01 eV. The lower counts, and the other methods have no spin. r²SCAN favours moments, so a few μB in a cell needn't mean that the real glass is magnetic. The potential's own forces on the glass alone were subtracted from it, and we added weak springs against the glass's rearrangements, which it puts too low. Sites and tops were ranked by DFT's single points, less the potential's estimate of their further relaxation, and it also chose the steps of DFT's relaxations. The highest saddle was converged on DFT's forces, has a negative curvature along its mode, and was relaxed to both sides. The energies of the other sites and tops are r²SCAN's single points at structures that the potential relaxed, and so are too high, and can lie over the converged saddle. The chain's neighbours and jumps are all the potential's, and its sample of places is spread evenly over the potential's ranking.", "lab_check": "This sort of case hasn't been checked against measurements. For H in metallic glasses, the same calculation mostly gave barriers that were too high, by 30 to 80%, and too low a D.", "known_errors": "Six cells with H, O or F were repeated in r²SCAN in four ways: on a 3×3×3 mesh, at 600 eV with more exact PAW files, relaxed on the final settings, and in a second program (our DFT code). The activation energy of diffusion moved by at most 0.08 eV or 6%, and the solution energy by at most 0.03 eV or 14% for H, and 0.11 eV or 3% for O and F. The search can err by more. A harder map, from another seed, changed neither energy in three cells with H. In six with O or F it left the solution energy alone, and changed the activation energy by −7 to +3%, or once by −13% through a fall of the glass's own. In three with Cl it moved the solution energy by −0.9 to +0.2 eV (up to 70%), and the activation energy by −8 to +39%. Relaxing four more sites in DFT gave a lower total energy in 2 of 12 cells with O or F, by 8 and 24% of the activation energy, perhaps through falls of the glass's own. No other guest had these tests. They came before a further search, with the guest in each host atom's place, which a cell names if it had it. Between the cells of one glass, the activation energy of diffusion has a standard deviation of about 15%. The solution energy's is 0.06 eV for H in alloys and 0.2 eV in nitrides and carbides (of a typical 0.4 eV), 0.2 to 0.3 eV for N, O and F (about 10%), 0.3 to 0.4 eV for B, C and Cl (35 to 50%), and 0.2, 0.45 and 0.7 eV for He, S and Ar (about 20%). Br's is 0.7 eV, as large as its typical value. A smaller difference between two hosts may be chance.", "the_host": {"cells": "2 periodic cells with no surface, chosen from four or five for a low energy and no strong Bragg peak, though so small a cell can be partly ordered or demixed. Learned potentials quenched them from the melt (PET-MAD-S 1.6 at about 700 and 2000 K/ps), with springs to keep hot anions from pairing. The learned PET-MAD-S 1.6 annealed each briefly and kept whichever of 340 or more local disturbances, swaps of unlike atoms among them, lowered it, and r²SCAN relaxed it to about zero stress, in our DFT code, which also gave its density and modulus. Such a glass can still settle further, and a deposited film can be more porous, less pure or crystalline.", "atoms_in_a_cell": {"N": 60, "Ti": 60}, "density_g_cm3": 4.77, "rough_bulk_modulus_GPa": 200.0}, "definitions": "The guest is one added, neutral atom in a cell of fixed size. No atom is taken out, so a slow reaction with the film could end lower. Its solution energy is that of the lowest site found, over the glass and one atom's share of α-rhombohedral B, in the same method. The activation energy of permeation is that of the highest saddle on the lowest chain of hops found that repeats without end, in whichever direction is easiest, from the same zero, and can be negative. That of diffusion is the difference of the two. Both are for a dilute guest that has found the lowest site, with no pores, surfaces or other guests, and none of the three includes vibrations. A chain restores the glass once in each period, so any easier way that leaves it changed, as by trading places with its atoms, is missed. Sites at which the potential shows that the glass has had a fall of its own aren't used. Where DFT still finds that the glass's moves at the site or the saddle lower it without the guest, that energy counts from the lower glass. The guest's own damage can hide such a fall, and none is taken out of the total energies of the chain and the other places. Vibrations are the guest's own, harmonic, with the host held, and at the saddle the two highest count. All three can be real there, since the unstable mode also moves the host. A zero-point term is to be added to its energy. D can be off by several orders of magnitude, and by most when cold. It's the chain's mean squared jump times the quantum harmonic rate from the lowest site over the highest saddle, with no tunnelling, no other sites filled and no other saddles. Its mean over the cells is geometric. A partial volume comes from the rise in pressure and the host's rough bulk modulus, and so does the estimated change at a relaxed volume, which isn't included in any value. Neighbours are at most 15% farther than the nearest atom, or 28% once each distance is divided by the sum of the two covalent radii. atoms_near gives the x, y and z from the guest, in Å, of the atoms within 3.4 Å. Charges are Bader's.", "means_over_the_cells": {"solution_energy_eV": {"r²SCAN": -0.28, "PBEsol": -0.33, "RPBE": -0.1}, "activation_energy_of_permeation_eV": {"r²SCAN": 2.35, "PBEsol": 2.13, "RPBE": 2.22}, "activation_energy_of_diffusion_eV": {"r²SCAN": 2.63, "PBEsol": 2.46, "RPBE": 2.32}, "zero-point_terms_eV": {"r²SCAN": {"activation_energy_of_diffusion": -0.01}}, "log10_of_D_in_m²_per_s": {"25 °C": {"r²SCAN": -51.3, "PBEsol": -48.3, "RPBE": -46.0, "spread": 5.2}, "100 °C": {"r²SCAN": -42.3, "PBEsol": -40.0, "RPBE": -38.1, "spread": 4.2}, "400 °C": {"r²SCAN": -26.5, "PBEsol": -25.2, "RPBE": -24.2, "spread": 2.3}}}, "methods_agree_on_the_sign_of": {"solution_energy": true, "activation_energy_of_permeation": true}, "methods'_spread_as_a_%_of_the_activation_energy_of_diffusion": 12, "by_cell": {"cell 1": {"search": "On the potential, 220 starts, 100 shakes of the lower sites and 728 rough paths gave sites at 145 places over 1 Å apart, and 78 saddles. No saddles were found to join 33 of the paths that were refined, which count by their highest points. Of its 244 minima, 3 weren't used, as the glass there had made a move that, on the potential, also lowers it without the guest. In its further search for the lowest site, 1650 starts had the guest in a host atom's place, and that atom in a hole beside it.", "solution_energy_eV": {"r²SCAN": -0.38, "PBEsol": -0.53, "RPBE": -0.22}, "activation_energy_of_permeation_eV": {"r²SCAN": 2.56, "PBEsol": 2.46, "RPBE": 2.46}, "activation_energy_of_diffusion_eV": {"r²SCAN": 2.94, "PBEsol": 3.0, "RPBE": 2.67}, "r²SCAN": {"lowest_site": {"neighbours_Å": "N 1.48, Ti 2.23, Ti 2.43, Ti 2.44, Ti 2.48, Ti 2.58, Ti 2.63, Ti 2.67, Ti 2.83", "charge_e": -0.45, "cell's_moment_μB": {"with_the_guest": 0.0, "glass_alone": 0.0}, "wavenumbers_per_cm": "364, 469, 818", "partial_volume_Å³": 1.0, "estimated_change_at_a_relaxed_volume_eV": 0.0, "host's_largest_move_Å": "Ti 1.09", "without_the_guest": "the glass relaxes to another state, at +0.06 eV on the searches' settings", "atoms_near": "N 0.26 -1.15 -0.90; Ti -1.09 0.54 1.87; Ti -0.62 -2.24 0.70; Ti 0.99 0.39 -2.20; Ti -1.69 -0.69 -1.68; Ti -1.47 2.00 -0.70; Ti 1.73 0.18 1.97; Ti 2.27 -1.40 -0.14; Ti 1.10 2.58 0.33; N 1.24 -2.00 1.59; N -0.68 2.51 1.32; N -0.95 0.97 -2.66; N 2.04 1.89 -1.35; N -2.02 -1.36 1.94; N 3.09 0.25 0.57; N 0.15 0.30 3.33"}, "highest_saddle": {"neighbours_Å": "N 1.37, Ti 2.05, Ti 2.07, Ti 2.14", "charge_e": 0.24, "cell's_moment_μB": {"with_the_guest": 0.0, "glass_alone": 0.0}, "wavenumbers_per_cm": "50i, 799, 1060", "partial_volume_Å³": 7.8, "estimated_change_at_a_relaxed_volume_eV": -0.05, "host's_largest_move_Å": "N 0.37", "without_the_guest": "the glass relaxes back", "atoms_near": "N 0.17 1.36 -0.07; Ti -1.80 0.70 0.70; Ti 2.06 -0.16 -0.11; Ti -0.47 -2.06 0.36; N 1.36 -1.71 1.40; N -2.29 -1.36 0.46; N 1.46 -1.09 -2.02; Ti 0.67 2.20 1.84; N -1.77 -0.59 -2.41; Ti -1.43 1.46 -2.29; Ti 1.23 2.71 -1.09; Ti 1.44 -0.44 2.95; N 2.80 1.35 -1.16; N -2.88 1.45 -0.84; N 2.53 1.00 1.99"}, "total_energies_over_the_lowest_site's_on_the_searches'_settings_eV": {"an_even_sample_of_the_places": [["1 N, 6 Ti", 0.86], ["2 N, 6 Ti", 1.48], ["2 N, 4 Ti", 1.82], ["2 N, 4 Ti", 1.84], ["3 N, 6 Ti", 2.5], ["2 N, 4 Ti", 2.32], ["2 N, 6 Ti", 3.37], ["3 N, 4 Ti", 3.48], ["2 N, 4 Ti", 3.58], ["3 N, 4 Ti", 3.99]], "one_period_of_the_chain": [{"from": "2 N, 5 Ti", "site_eV": 2.04, "jump_Å": 2.2, "through": "1 N, 3 Ti", "converged_saddle_eV": 2.9}, {"from": "1 N, 5 Ti", "site_eV": 2.49, "jump_Å": 1.1, "through": "1 N, 4 Ti", "top_eV": 2.66}, {"from": "1 N, 4 Ti", "site_eV": 2.36, "jump_Å": 1.2, "through": "1 N, 5 Ti", "top_eV": 3.04}, {"from": "2 N, 5 Ti", "site_eV": 2.76, "jump_Å": 0.6, "through": "2 N, 5 Ti", "top_eV": 2.89}, {"from": "3 N, 5 Ti", "site_eV": 2.57, "jump_Å": 1.6, "through": "2 N, 5 Ti", "top_eV": 2.68}, {"from": "2 N, 6 Ti", "site_eV": 1.48, "jump_Å": 0.8, "through": "1 N, 5 Ti", "top_eV": 1.78}, {"from": "1 N, 5 Ti", "site_eV": 1.45, "jump_Å": 1.7, "through": "1 N, 8 Ti", "top_eV": 2.27}, {"from": "1 N, 5 Ti", "site_eV": 1.84, "jump_Å": 1.1, "through": "1 N, 4 Ti", "top_eV": 2.09}, {"from": "2 N, 3 Ti", "site_eV": 1.88, "jump_Å": 0.1, "through": "2 N, 3 Ti", "top_eV": 1.99}, {"from": "2 N, 3 Ti", "site_eV": 2.03, "jump_Å": 0.4, "through": "2 N, 4 Ti", "top_eV": 2.27}, {"from": "2 N, 4 Ti", "site_eV": 2.23, "jump_Å": 1.1, "through": "2 N, 4 Ti", "top_eV": 2.16}, {"from": "2 N, 5 Ti", "site_eV": 1.07, "jump_Å": 1.6, "through": "1 N, 8 Ti", "top_eV": 1.76}, {"from": "1 N, 6 Ti", "site_eV": 0.95, "jump_Å": 0.9, "through": "1 N, 4 Ti", "top_eV": 1.4}, {"from": "2 N, 4 Ti", "site_eV": 1.21, "jump_Å": 1.0, "through": "2 N, 5 Ti", "top_eV": 1.34}, {"from": "3 N, 5 Ti", "site_eV": 0.96, "jump_Å": 3.6, "through": "2 N, 4 Ti", "rough_path's_top_eV": 3.0}, {"from": "2 N, 6 Ti", "site_eV": 1.31, "jump_Å": 0.1, "through": "2 N, 6 Ti", "top_eV": 1.63}, {"from": "2 N, 5 Ti", "site_eV": 1.58, "jump_Å": 0.8, "through": "1 N, 6 Ti", "top_eV": 1.53}, {"from": "1 N, 5 Ti", "site_eV": 0.89, "jump_Å": 1.5, "through": "1 N, 6 Ti", "rough_path's_top_eV": 1.63}, {"from": "1 N, 6 Ti", "site_eV": 1.14, "jump_Å": 2.8, "through": "5 Ti", "rough_path's_top_eV": 2.0}, {"from": "1 N, 8 Ti", "site_eV": 0.25, "jump_Å": 1.7, "through": "2 N, 6 Ti", "top_eV": 2.32}, {"from": "1 N, 6 Ti", "site_eV": 1.15, "jump_Å": 1.9, "through": "2 N, 3 Ti", "rough_path's_top_eV": 1.98}, {"from": "3 N, 3 Ti", "site_eV": 0.81, "jump_Å": 1.3, "through": "2 N, 3 Ti", "top_eV": 1.89}, {"from": "3 N, 5 Ti", "site_eV": 1.36, "jump_Å": 0.7, "through": "4 N, 6 Ti", "top_eV": 2.16}, {"from": "3 N, 3 Ti", "site_eV": 2.09, "jump_Å": 0.2, "through": "3 N, 4 Ti", "top_eV": 2.29}, {"from": "3 N, 4 Ti", "site_eV": 2.26, "jump_Å": 1.0, "through": "2 N, 5 Ti", "top_eV": 2.66}, {"from": "2 N, 5 Ti", "site_eV": 2.36, "jump_Å": 1.3, "through": "2 N, 7 Ti", "rough_path's_top_eV": 2.58}, {"from": "4 N, 6 Ti", "site_eV": 1.27, "jump_Å": 2.1, "through": "1 N, 5 Ti", "rough_path's_top_eV": 2.6}]}}}, "cell 2": {"search": "On the potential, 220 starts, 100 shakes of the lower sites and 839 rough paths gave sites at 145 places over 1 Å apart, and 65 saddles. No saddles were found to join 25 of the paths that were refined, which count by their highest points. In its further search for the lowest site, 1608 starts had the guest in a host atom's place, and that atom in a hole beside it.", "solution_energy_eV": {"r²SCAN": -0.18, "PBEsol": -0.12, "RPBE": 0.02}, "activation_energy_of_permeation_eV": {"r²SCAN": 2.14, "PBEsol": 1.79, "RPBE": 1.98}, "activation_energy_of_diffusion_eV": {"r²SCAN": 2.32, "PBEsol": 1.91, "RPBE": 1.96}, "r²SCAN": {"lowest_site": {"neighbours_Å": "N 1.49, Ti 2.14, Ti 2.23, Ti 2.33, Ti 2.38, Ti 2.56, Ti 2.73", "charge_e": -0.39, "cell's_moment_μB": {"with_the_guest": 0.0, "glass_alone": 0.0}, "wavenumbers_per_cm": "373, 596, 800", "partial_volume_Å³": 1.4, "estimated_change_at_a_relaxed_volume_eV": 0.0, "host's_largest_move_Å": "N 2.35", "without_the_guest": "the glass relaxes to another state, at -0.46 eV on the searches' settings", "atoms_near": "N -0.33 0.24 -1.43; Ti 1.53 1.23 -0.84; Ti 0.88 0.41 2.01; Ti -1.90 1.21 -0.60; Ti -1.54 -1.79 0.27; N 0.14 -2.40 -0.75; Ti 1.49 -1.96 0.72; Ti 0.86 -1.07 -2.36; N -2.99 -0.47 -0.08; N 2.82 0.98 0.71; N -2.20 2.03 1.17; N -0.57 0.07 3.26; Ti -0.52 3.22 0.66"}, "highest_saddle": {"neighbours_Å": "N 1.43, Ti 2.33, Ti 2.36, Ti 2.38, Ti 2.38, Ti 2.76, Ti 2.84", "charge_e": 0.46, "cell's_moment_μB": {"with_the_guest": 0.0, "glass_alone": 0.0}, "wavenumbers_per_cm": "323, 377, 872", "partial_volume_Å³": 4.0, "estimated_change_at_a_relaxed_volume_eV": -0.02, "host's_largest_move_Å": "Ti 0.39", "without_the_guest": "the glass relaxes back", "atoms_near": "N -0.64 0.93 0.87; N 1.95 -0.01 0.56; Ti 1.29 -1.87 0.52; Ti -1.95 0.99 -0.90; Ti 1.33 1.81 0.79; Ti -0.59 -1.12 -2.02; N -2.24 -1.04 -0.83; N -0.32 -1.94 1.89; Ti 2.41 0.21 -1.35; Ti -1.39 -2.46 0.27; N 1.58 2.01 -1.34; N 0.03 -2.68 -1.09; Ti -0.01 -0.34 3.10; N 1.31 -0.58 -2.79; Ti -2.47 0.99 1.99"}, "total_energies_over_the_lowest_site's_on_the_searches'_settings_eV": {"an_even_sample_of_the_places": [["3 N, 5 Ti", 1.75], ["2 N, 6 Ti", 1.74], ["3 N, 5 Ti", 1.94], ["1 N, 6 Ti", 2.46], ["2 N, 5 Ti", 2.07], ["1 N, 6 Ti", 2.4], ["2 N, 5 Ti", 3.21], ["2 N, 5 Ti", 2.93], ["2 N, 4 Ti", 3.6], ["1 N, 5 Ti", 3.98]], "one_period_of_the_chain": [{"from": "1 N, 5 Ti", "site_eV": 2.59, "jump_Å": 0.5, "through": "1 N, 4 Ti", "converged_saddle_eV": 2.72}, {"from": "2 N, 6 Ti", "site_eV": 2.63, "jump_Å": 1.7, "through": "2 N, 6 Ti", "rough_path's_top_eV": 2.83}, {"from": "2 N, 6 Ti", "site_eV": 1.9, "jump_Å": 0.4, "through": "2 N, 4 Ti", "top_eV": 2.66}, {"from": "2 N, 4 Ti", "site_eV": 2.14, "jump_Å": 1.3, "through": "1 N, 4 Ti", "top_eV": 2.87}, {"from": "2 N, 4 Ti", "site_eV": 1.66, "jump_Å": 0.5, "through": "2 N, 4 Ti", "top_eV": 1.75}, {"from": "3 N, 4 Ti", "site_eV": 1.11, "jump_Å": 2.5, "through": "1 N, 5 Ti", "rough_path's_top_eV": 2.39}, {"from": "3 N, 5 Ti", "site_eV": 1.15, "jump_Å": 0.3, "through": "3 N, 4 Ti", "top_eV": 1.74}, {"from": "3 N, 5 Ti", "site_eV": 1.55, "jump_Å": 0.9, "through": "2 N, 5 Ti", "top_eV": 2.01}, {"from": "2 N, 5 Ti", "site_eV": 1.65, "jump_Å": 0.6, "through": "1 N, 5 Ti", "top_eV": 2.41}, {"from": "1 N, 5 Ti", "site_eV": 2.41, "jump_Å": 1.1, "through": "1 N, 5 Ti", "top_eV": 2.78}, {"from": "2 N, 6 Ti", "site_eV": 1.9, "jump_Å": 0.4, "through": "2 N, 7 Ti", "top_eV": 1.88}, {"from": "2 N, 6 Ti", "site_eV": 1.91, "jump_Å": 2.0, "through": "1 N, 4 Ti", "rough_path's_top_eV": 2.69}, {"from": "2 N, 5 Ti", "site_eV": 1.2, "jump_Å": 0.5, "through": "1 N, 5 Ti", "top_eV": 1.65}, {"from": "1 N, 6 Ti", "site_eV": 1.08, "jump_Å": 2.5, "through": "1 N, 6 Ti", "rough_path's_top_eV": 2.03}, {"from": "2 N, 5 Ti", "site_eV": 1.87, "jump_Å": 2.3, "through": "1 N, 4 Ti", "top_eV": 2.74}, {"from": "3 N, 5 Ti", "site_eV": 1.49, "jump_Å": 0.2, "through": "2 N, 5 Ti", "top_eV": 2.5}, {"from": "2 N, 5 Ti", "site_eV": 1.73, "jump_Å": 2.1, "through": "1 N, 3 Ti", "top_eV": 2.68}, {"from": "2 N, 5 Ti", "site_eV": 0.9, "jump_Å": 0.8, "through": "2 N, 3 Ti", "top_eV": 1.56}, {"from": "3 N, 4 Ti", "site_eV": 1.08, "jump_Å": 0.1, "saddle": "none on the potential"}, {"from": "3 N, 4 Ti", "site_eV": 0.94, "jump_Å": 1.3, "through": "2 N, 2 Ti", "top_eV": 1.56}, {"from": "2 N, 5 Ti", "site_eV": 1.18, "jump_Å": 0.2, "through": "2 N, 4 Ti", "top_eV": 1.31}, {"from": "2 N, 4 Ti", "site_eV": 1.26, "jump_Å": 0.8, "through": "1 N, 5 Ti", "rough_path's_top_eV": 1.65}, {"from": "1 N, 4 Ti", "site_eV": 1.59, "jump_Å": 1.7, "through": "1 N, 5 Ti", "rough_path's_top_eV": 1.67}, {"from": "2 N, 3 Ti", "site_eV": 0.86, "jump_Å": 0.3, "through": "2 N, 1 Ti", "top_eV": 0.93}, {"from": "2 N", "site_eV": 0.98, "jump_Å": 2.5, "through": "1 N, 3 Ti", "rough_path's_top_eV": 2.56}, {"from": "2 N, 4 Ti", "site_eV": 1.28, "jump_Å": 0.0, "through": "2 N, 4 Ti", "top_eV": 2.11}, {"from": "2 N, 4 Ti", "site_eV": 1.88, "jump_Å": 1.2, "through": "2 N, 5 Ti", "top_eV": 2.25}, {"from": "3 N, 6 Ti", "site_eV": 1.22, "jump_Å": 1.3, "through": "2 N, 4 Ti", "top_eV": 2.09}, {"from": "3 N, 3 Ti", "site_eV": 1.66, "jump_Å": 1.5, "through": "2 N, 5 Ti", "top_eV": 2.54}, {"from": "3 N, 5 Ti", "site_eV": 1.75, "jump_Å": 0.8, "through": "2 N, 7 Ti", "top_eV": 2.32}, {"from": "2 N, 7 Ti", "site_eV": 2.28, "jump_Å": 0.2, "through": "2 N, 6 Ti", "top_eV": 2.97}, {"from": "2 N, 6 Ti", "site_eV": 2.73, "jump_Å": 0.1, "through": "2 N, 5 Ti", "top_eV": 2.84}, {"from": "2 N, 5 Ti", "site_eV": 2.47, "jump_Å": 1.0, "through": "1 N, 5 Ti", "top_eV": 2.65}]}}}}, "doubts": ["Some of these results are doubtful; see the notes after them."], "notes_on_the_results": {"doubts": ["In cell 2, some or all of the glass's moves at the lowest site lead, without the guest, to a state 0.44 eV lower in r²SCAN. That energy counts from the lower glass, and the values that rest on it are unsure by as much.", "In cell 2, at the lowest site one of the host's N atoms has moved 2.3 Å, to another place. The search can miss lower sites of that sort, and the way to this one wasn't calculated."]}, "run_times": ["r²SCAN relaxation of the glass alone, in VASP, 2 runs (120 atoms): 618 to 642 s each on 16 vCPUs (AMD EPYC, Intel Xeon).", "a map of the guest's sites and hops on the learned potential PET-MAD-S 1.6, 2 runs (121 atoms): 9,738 to 9,887 s each on 32 vCPUs (AMD EPYC).", "r²SCAN single points, relaxations and vibrations at the guest's sites, in VASP, 4 runs (121 atoms): 1,230 to 3,243 s each on 32 vCPUs (AMD EPYC).", "final r²SCAN single point without spin, in VASP, 9 runs (120 to 121 atoms): 928 to 1,772 s each on 32 vCPUs (AMD EPYC, Intel Xeon).", "final r²SCAN single point with spin, in VASP, 2 runs (120 atoms): 1,602 to 3,485 s each on 32 vCPUs (AMD EPYC, Intel Xeon).", "r²SCAN single points with and without spin, in VASP, 7 runs (120 to 121 atoms): 652 to 2,020 s each on 16 vCPUs (AMD EPYC).", "final PBEsol single point without spin, in VASP, 9 runs (120 to 121 atoms): 329 to 601 s each on 32 vCPUs (AMD EPYC, Intel Xeon).", "final RPBE single point without spin, in VASP, 9 runs (120 to 121 atoms): 455 to 1,009 s each on 32 vCPUs (AMD EPYC, Intel Xeon).", "r²SCAN relaxation of the glass with its guest taken out, in VASP, 9 runs (120 atoms): 738 to 4,269 s each on 16 vCPUs (AMD EPYC, Intel Xeon).", "r²SCAN single points, saddles and vibrations along the guest's chains of hops, in VASP, 2 runs (121 atoms): 16,314 to 17,690 s each on 32 vCPUs (AMD EPYC, Intel Xeon).", "the guest in the host's atoms' places, on the learned potential PET-MAD-S 1.6, 2 runs (121 atoms): 1,963 to 2,347 s each on 32 vCPUs (AMD EPYC).", "r²SCAN single points of the guest's gas or crystal, in VASP (12 atoms): 258 s on 16 vCPUs (AMD EPYC).", "PBEsol single points of the guest's gas or crystal, in VASP (12 atoms): 180 s on 16 vCPUs (AMD EPYC).", "RPBE single points of the guest's gas or crystal, in VASP (12 atoms): 163 s on 16 vCPUs (AMD EPYC)."]}